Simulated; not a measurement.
{"formula": "MgMnAu4", "space_group": "P4/mmm", "property": "Bader charges", "method": {"name": "r²SCAN, with Bader's analysis of the density", "program": "our DFT code", "known_error": "In our tests on over 100 crystals, our DFT code's and VASP's mean charges of an element differed by 0.01 e in the median, and by about 0.3 e at most, in perchlorates, where our DFT code's match a calculation with all the electrons."}, "notes": ["Sites are numbered by element in the order of the structure's list, and are given only where an element's atoms differ by 0.05 e or more.", "A Bader charge is not an oxidation state: in a salt it's usually smaller, and in an alloy it also counts how the atoms share the space.", "Our own script averages the atoms' charges, and gives any maximum of the density on a bond between two like atoms of a non-metal or metalloid to those atoms.", "Electrons between the atoms, as in an electride, count as an atom's unless the density has a maximum there.", "The values leave out spin–orbit coupling.", "The remaining notes are on the crystal's structure and ground state.", "r²SCAN can give a metal moments that are too large, or that the real one lacks, and can choose the wrong order."], "values": {"mean_charges_e": {"Mg": 1.65, "Mn": 1.05, "Au": -0.68}, "charges_of_unlike_sites_e": {"Au1": -0.55, "Au2": -0.8}, "mean_basin_volumes_Å3": {"Mg": 5.5, "Mn": 11.1, "Au": 21.6}}, "structure": {"cell": {"a": 3.43, "c": 8.759}, "sites": [["Mg", "1a", 0, 0, 0], ["Mn", "1d", 0.5, 0.5, 0.5], ["Au", "2g", 0, 0, 0.3413], ["Au", "2h", 0.5, 0.5, 0.1633]], "relaxed_in": "r²SCAN", "starting_structure": "a calculated one from the Alexandria database"}, "ground_state": {"method": "r²SCAN", "program": "our DFT code", "energy_above_hull_meV_per_atom": 9, "magnetic_order": "antiferromagnetic"}, "run_times": {"this_property": ["Our DFT code, r²SCAN single point with Bader charges (12 atoms, 392 k-points, spin-polarised): 28 s on 16 vCPUs (AMD EPYC)."]}}